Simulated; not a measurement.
{"formula": "Na3Ag3ZnF8", "space_group": "R-3m", "property": "spin–orbit splittings at the band edges", "method": {"name": "r²SCAN with spin–orbit coupling", "program": "dft", "known_error": "In our tests on 11 semiconductors with no atom heavier than tellurium, r²SCAN's split-off energies were typically 5% under the measured ones (in Carrier and Wei, arXiv:cond-mat/0403409), while its gaps are usually too narrow, and its spin splittings have had only one test against measurement (Sakano et al., arXiv:1205.3005)."}, "notes": ["The bands, and so the gap, were made self-consistent with spin–orbit coupling, with no atom moved.", "The crystal has an inversion, which with time reversal keeps every level twofold, so no band's spins are split.", "The remaining notes are on the crystal's structure and ground state.", "r²SCAN puts Cu's and Ag's filled d levels too high, so such a compound's gap is typically 1 to 2 eV too narrow, and can close."], "structure": {"cell": {"a": 6.493, "c": 17.277}, "sites": [["Na", "9d", 0.5, 0, 0.5], ["Ag", "9e", 0.5, 0, 0], ["Zn", "3b", 0, 0, 0.5], ["F", "6c", 0, 0, 0.2388], ["F", "18h", 0.1489, 0.8511, 0.567]], "relaxed_in": "r²SCAN", "starting_structure": "a calculated one from the Alexandria database"}, "values": {"r²SCAN_gap_without_the_coupling_eV": 2.27, "r²SCAN_gap_with_the_coupling_eV": 2.18, "valence_top_at": "Γ", "conduction_bottom_at": "Γ", "valence_spin_splitting_meV": 0, "valence_spin_splitting_coefficient_α_eV_Å": 0, "conduction_spin_splitting_meV": 0, "conduction_spin_splitting_coefficient_α_eV_Å": 0}, "ground_state": {"method": "r²SCAN", "program": "dft", "energy_above_hull_meV_per_atom": 21, "magnetic_order": "none"}, "notes_on_the_results": {"notes": ["Without the coupling, neither edge is a threefold level that lies clear of the other bands, so no split-off energy is given.", "The remaining notes are on the crystal's structure and ground state.", "The crystal's relaxation began in space group C2/m with 15 atoms in the primitive cell, and ended within 0.03 Å of the higher symmetry of space group R-3m."]}, "run_times": {"this_property": ["r²SCAN+SOC single point with band energies (15 atoms, 48 k-points, with a search for the band edges over many further k-points): 9 s on 16 vCPUs (AMD EPYC)."]}}